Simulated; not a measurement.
{"formula": "Cs2NaScF6", "space_group": "Fm-3m", "property": "point defect", "of": {"defect": "Na on Sc's site"}, "method": {"name": "r²SCAN supercell at one k-point, searched from several starting structures in PBEsol, corrected for its size, and set against HSE06's band edges", "program": "VASP 6.6.1, with our DFT code for the band edges and the permittivity, and pydefect 0.10.1 for the correction"}, "notes": ["Each charge's spin was chosen at a k-point that splits degenerate levels, and in PBEsol unless another came close there, so a higher one may be the true one. Only the nearest neighbours are listed, so longer bonds may be left out.", "The remaining notes are on the crystal's structure and ground state.", "The gap of a halide in r²SCAN is typically 25 to 35% too narrow, by our tests."], "caution": "Some of these results are doubtful; see the notes after them.", "values": {"stable_charges": null, "transition_levels": null, "formation_energy_with_fermi_level_at_valence_band_top_eV": null, "formation_energy_with_fermi_level_in_mid_gap_eV": null}, "structure": {"cell": {"a": 8.823}, "sites": [["Cs", "8c", 0.25, 0.25, 0.25], ["Na", "4a", 0, 0, 0], ["Sc", "4b", 0.5, 0.5, 0.5], ["F", "24e", 0.2697, 0, 0]], "relaxed_in": "r²SCAN", "starting_structure": "a calculated one from the Materials Project"}, "ground_state": {"method": "r²SCAN", "program": "our DFT code", "energy_above_hull_meV_per_atom": 0, "magnetic_order": "none"}, "notes_on_the_results": {"notes": ["Charges from +2 to −2 were calculated, in a supercell of 60 atoms whose images lie 10.8 Å apart. There, at one mean-value k-point, away from Γ, VASP relaxed 19 defect structures with PBEsol, and then, with r²SCAN, the best at each charge that the defect held. A relaxation stops, often at its first step in the second functional, once it is predicted to gain under 4 meV more in the first or 8 meV in the second, and that gain is counted. One that runs out of steps may have up to 50 meV left. The size correction (after Kumagai and Oba) uses a static permittivity of 7.0.", "The band edges are HSE06's, by our DFT code, 9.4 eV apart. Aligned by the mean electrostatic potential, HSE06's valence-band top lies 1.02 eV below r²SCAN's, and its conduction-band bottom 0.71 eV above r²SCAN's, whose gap is 7.72 eV with the supercell's settings. Unless it is said below, a deep level stays put while those edges move, so its depth changes by that edge's shift.", "The defect's levels aren't settled, since at a charge of 0 a run didn't finish or didn't settle.", "The study goes on without counting those runs of the defect, so none of the numbers below is settled. As the Fermi level rises through the gap, the defect's charge goes from 0 to −1, then −2. (0/−1) isn't settled: it comes out 0.77 eV above the valence-band top and 8.67 eV below the conduction-band bottom, but would move towards the trapped hole's level by as much as that one is too deep. The crossing (0/−2) doesn't depend on that, and lies 2.32 eV above the valence-band top. (−1/−2) lies 3.86 eV above the valence-band top and 5.58 eV below the conduction-band bottom: its hole traps itself on a pair of F that were 3.23 Å apart. That comes from the closed shell's own orbital, counted from the band edge, which avoids the self-interaction that spreads such a carrier. This level moves with that edge, so HSE06's shift is no part of its depth.", "At a charge of −2, it has 6 F at 2.29 Å, where Sc had 6 F at 2.03 Å. At a charge of 0, with two unpaired electrons and 85% of the atoms' spin on six F, it has 6 F at 2.24 Å, where Sc had 6 F at 2.03 Å. At a charge of −1 the defect has the trapped hole. It is shared by two F, which close from 3.23 to 2.09 Å and hold 50% of its orbital each.", "Formation energy, not settled: −2.41 eV with the Fermi level in mid-gap (2.40 eV at the valence-band top and −11.85 eV at the conduction-band bottom), under the conditions of growth that favour the defect most, with chemical potentials, counted from the elements at 0 K, of −4.81 eV for Na and −15.26 eV for Sc, in equilibrium with F₂ gas at 1000 K and 1 bar, solid NaF from the Materials Project and solid CsF from the Materials Project. Under the conditions that favour it least, it costs 10.91 eV more. Where the energy is below zero, the defect would form until it had moved the Fermi level.", "At a charge of −1 the defect can capture an electron from the conduction-band bottom, which frees 5.58 eV. Its luminescence isn't settled, since its levels aren't, so these numbers are only for information. The atoms then move, by 6.8 amu^½ Å in mass-weighted distance, and give 2.63 eV to phonons, so the emission peaks at 2.94 eV. Of that relaxation, 0.53 eV is the correction for the cell's size, mostly for the ions' polarisation beyond it. The motion and its forces are only those within the cell. By the forces that set off that motion, the phonons' mean energy is 42 meV, and so the Huang–Rhys factor is 63. That makes the band 0.78 eV wide at half its height in the cold, and 0.95 eV at 300 K. The two states' parabolas cross 0.82 eV up, which is the classical barrier to capture without light. Any error in HSE06's gap passes into these energies.", "At a charge of 0 at least one starting structure didn't settle, or rearranged the whole cell, and is left out."], "on_the_method": {"known_error": "This sort of defect wasn't checked systematically, but donors' levels deeper than 0.1 eV were 0.4 eV from measured ones on average, and anion vacancies' 0.6 eV; formation energies were 0.5 eV off for Schottky and Frenkel pairs, nearly all in halides, and a like calculation of neutral oxygen vacancies was 0.8 eV off."}}, "run_times": {"this_property": ["Our DFT code, r²SCAN single point (10 atoms, 4×4×4 k-mesh): 4 s on 4 vCPUs (AMD EPYC).", "Our DFT code, HSE06 single point with band energies (10 atoms, 3×3×3 k-mesh, bands at 3 k-points): 15 s on 16 vCPUs (AMD EPYC).", "Our DFT code, r²SCAN single point with band energies (10 atoms, 5×5×5 k-mesh, bands at 4 k-points): 4 s on 4 vCPUs (AMD EPYC).", "Our DFT code, r²SCAN DFPT Γ-point phonons, permittivity and Born charges with their ground state (10 atoms, 4×4×4 k-mesh, further k-points of its own for the field's response): 33 s on 4 vCPUs (AMD EPYC).", "pydefect, finite-size charge corrections, 27 runs: 2 to 3 s each on 4 vCPUs, summing to 59 s.", "Its runs, timed or not, include those on the perfect crystal, and any on an element, but not those behind its hull of competing phases."]}}